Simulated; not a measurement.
{"formula": "LaY3Co", "space_group": "Pm-3m", "property": "plasma frequency and Fermi velocity", "method": {"name": "r²SCAN", "program": "The DFT code and BoltzTraP2 26.3.1", "known_error": "In our tests on 28 metals, its plasma frequencies missed the measured ones by 13% in the median and were mostly too high, most of all in the magnets Fe and FeSn, at 1.7 and 2.6 times the measured."}, "notes": ["BoltzTraP2 interpolated the bands from 165 irreducible k-points. The sums over the Fermi surface are at 300 K, without spin–orbit coupling. The plasma frequency is Drude's, unscreened. All electrons are taken to have one mean free path λ, which isn't calculated. Correlations that make electrons heavier are left out.", "These are the figures of the magnetic order that is given, and can change much with that order.", "The remaining notes are on the crystal's structure and ground state.", "r²SCAN puts the magnetic metals Cr, Fe and Co too low in energy beside many of their compounds, so one that has been made can seem unstable, most of all where that element is among its competing phases.", "r²SCAN can give a metal moments that are too large, or that the real one lacks, and can choose the wrong order."], "structure": {"cell": {"a": 5.347}, "sites": [["La", "1a", 0, 0, 0], ["Y", "3c", 0, 0.5, 0.5], ["Co", "1b", 0.5, 0.5, 0.5]], "relaxed_in": "r²SCAN", "starting_structure": "a calculated one from the Alexandria database"}, "values": {"plasma_frequency_eV": 2.5, "rms_fermi_velocity_1e5_m_per_s": 2.44, "resistivity_times_mean_free_path_1e-16_ohm_m2": 21.0}, "ground_state": {"method": "r²SCAN", "program": "dft", "energy_above_hull_meV_per_atom": 76, "magnetic_order": "antiferromagnetic"}, "notes_on_the_results": {"notes": ["On their own k-mesh, these sums have 1.22 states per eV and atom at the Fermi level.", "The remaining notes are on the crystal's structure and ground state.", "Another structure of this formula, one from Alexandria in space group C2/m, lies 61 meV per atom below the crystal."]}, "run_times": {"this_property": ["r²SCAN single point with band energies, 7 runs (10 atoms, 7×7×7 k-mesh, spin-polarised): from 18 s (bands at 16 k-points) to 62 s (bands at 320 k-points) on 16 vCPUs (Intel Xeon), summing to 5.0 min.", "BoltzTraP2, band interpolation and Boltzmann transport, 4 runs (10 atoms): from 5 s (16 bands, 16 irreducible k-points) to 7 s (18 bands, 165 irreducible k-points) on 4 vCPUs (Intel Xeon), summing to 22 s.", "Together these used 81 vCPU-minutes."]}}